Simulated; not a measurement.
{"formula": "Ca6RhAu5", "space_group": "Immm", "property": "plasma frequency and Fermi velocity", "method": {"name": "r²SCAN", "program": "The DFT code and BoltzTraP2 26.3.1", "known_error": "In our tests on 28 metals, its plasma frequencies missed the measured ones by 13% in the median and were mostly too high, most of all in the magnets Fe and FeSn, at 1.7 and 2.6 times the measured."}, "notes": ["BoltzTraP2 interpolated the bands from 12926 irreducible k-points. The sums over the Fermi surface are at 300 K, without spin–orbit coupling. The plasma frequency is Drude's, unscreened. All electrons are taken to have one mean free path λ, which isn't calculated. Correlations that make electrons heavier are left out."], "structure": {"cell": {"a": 5.035, "b": 7.207, "c": 15.08}, "sites": [["Ca", "4g", 0, 0.2405, 0], ["Ca", "8l", 0, 0.2551, 0.337], ["Rh", "2b", 0, 0.5, 0.5], ["Au", "2c", 0.5, 0.5, 0], ["Au", "4i", 0, 0, 0.1663], ["Au", "4j", 0.5, 0, 0.3335]], "relaxed_in": "r²SCAN", "starting_structure": "a calculated one from the Alexandria database"}, "values": {"plasma_frequency_eV": 5.45, "rms_fermi_velocity_1e5_m_per_s": 6.53, "resistivity_times_mean_free_path_1e-16_ohm_m2": 11.9, "lowest_plasma_frequency_eV": 5.34, "highest_plasma_frequency_eV": 5.64, "resistivity_times_mean_free_path_along_best_axis_1e-16_ohm_m2": 11.2, "resistivity_times_mean_free_path_along_worst_axis_1e-16_ohm_m2": 12.4}, "ground_state": {"method": "r²SCAN", "program": "dft", "energy_above_hull_meV_per_atom": 45, "magnetic_order": "none"}, "notes_on_the_results": {"notes": ["The plasma frequency is 5.64 eV along b, 5.37 along a and 5.34 along c, with a root mean square of 5.45. On their own k-mesh, these sums have 0.61 states per eV and atom at the Fermi level.", "The resistivity times λ is 11.2 × 10⁻¹⁶ Ω m² along b, 12.1 along c and 12.4 along a, with a harmonic mean of 11.9."]}, "run_times": {"this_property": ["r²SCAN single point with band energies, 32 runs (12 atoms, 160 k-points): from 12 s (bands at 50 k-points) to 64 s (bands at 994 k-points) on 16 vCPUs (AMD EPYC), summing to 21 min.", "BoltzTraP2, band interpolation and Boltzmann transport, 5 runs (12 atoms, 7 bands): from 9 s (50 irreducible k-points) to 35 s (2,236 irreducible k-points) on 4 vCPUs (AMD EPYC), summing to 80 s.", "BoltzTraP2, band interpolation and Boltzmann transport, 2 runs (12 atoms, 7 bands): 1.7 min (6,084 irreducible k-points) and 13 min (12,926 irreducible k-points) on 32 vCPUs.", "Together these used 13 vCPU-hours."]}}